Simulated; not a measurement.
{"formula": "K2AtBr", "space_group": "R-3m", "property": "effective masses", "method": {"name": "r²SCAN+rVV10 without spin–orbit coupling or phonons, as the bare bands' conductivity masses, averaged over each edge's carriers at 300 K", "program": "The DFT code and BoltzTraP2 26.3.1", "known_error": "Without spin–orbit coupling, masses in compounds of Tl, Pb, Bi, Po or At can be far off, and in our tests on two lead chalcogenides were about four times the measured ones or more."}, "notes": ["A carrier's mass is the harmonic mean over directions.", "The distance to the next band is the least at one k-point, among the states within 0.1 eV of the edge.", "Spin–orbit coupling on its heavy atoms can change the masses markedly.", "Spin–orbit coupling splits a degenerate valence top, and can make the holes' density-of-states mass lighter.", "The remaining notes are on the crystal's structure and ground state.", "Nearly all the compounds of At from which the hull is built are copies of like elements' compounds, so a missing competing phase is likelier than usual.", "Spin–orbit coupling, left out unless a result names it, is strong in At. In our r²SCAN tests it raised four astatides' formation energies by 0.2 eV per At atom, lowered KAtF₄'s by as much, and narrowed the astatides' gaps by up to 0.9 eV.", "The gap in r²SCAN+rVV10 is typically 20 to 30% too narrow, by our tests.", "With spin–orbit coupling a gap in r²SCAN+rVV10 is usually too narrow, so it needn't be nearer the real one than the gap without."], "values": {"electron_mass_mₑ": 0.33, "electron_masses_by_direction_mₑ": {"in the ab plane": 0.33, "along c": 0.32}, "electron_density_of_states_mass_mₑ": 0.32, "effective_density_of_conduction_states_at_300_K_per_cm3": 4.6e+18, "conduction_bottom_at": "Γ", "distance_to_the_next_conduction_band_eV": 1.78, "hole_mass_mₑ": 2.3, "hole_masses_by_direction_mₑ": {"in the ab plane": 1.6, "along c": 34}, "hole_density_of_states_mass_mₑ": 4.6, "effective_density_of_valence_states_at_300_K_per_cm3": 2.5e+20, "valence_top_at": "Γ", "distance_to_the_next_valence_band_eV": 0.0}, "structure": {"cell": {"a": 4.84, "c": 23.853}, "sites": [["K", "6c", 0, 0, 0.2417], ["At", "3a", 0, 0, 0], ["Br", "3b", 0, 0, 0.5]], "relaxed_in": "r²SCAN+rVV10", "starting_structure": "a guess, made by putting other elements into another crystal's structure, with its cell estimated from like compounds, by learned potentials and a fit to DFT's volumes"}, "ground_state": {"method": "r²SCAN+rVV10", "program": "dft", "energy_above_hull_meV_per_atom": 11, "magnetic_order": "none"}, "notes_on_the_results": {"notes": ["Two bands meet at the valence top, to within 5 meV."]}, "run_times": {"this_property": ["r²SCAN+rVV10 single point with band energies, 4 runs (4 atoms, 64 k-points): from 11 s (bands at 135 k-points) to 35 s (bands at 206 k-points) on 4 vCPUs (Intel Xeon), summing to 74 s.", "r²SCAN+rVV10 single point with band energies, 2 runs (4 atoms, 64 k-points, bands at 320 k-points): 9 to 11 s each on 16 vCPUs (Intel Xeon).", "BoltzTraP2, band interpolation and Boltzmann transport (4 atoms, 3 bands, 389 irreducible k-points): 19 s on 4 vCPUs (AMD EPYC).", "Together these used 12 vCPU-minutes."]}}